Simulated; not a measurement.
{"series": "Selective deposition: a molecule's loss from a layer of benzaldehyde on each surface, by H₂ [hydrogen]", "what_changes": "the surface", "about": "These values are gathered from the members' own records, and the series may have further members that aren't given here. A pair of members is compared in the methods that have both. The methods disagree on it if two put it in opposite orders, each by more than any stated margin, and it's otherwise too close to tell if one is within that margin. Signs are counted likewise. A percentage is null where the mean size is within the margin. Agreement between methods doesn't show that they're right.", "quantities": [{"quantity": "the energy of the fastest reaction's top, from the reactants, in eV", "methods_and_checks": ["Each member is the first loss from one small, full layer, of a molecule from its better-held half (or of the nearest pairs, for a disulfide). A molecule's going back as it came is left out of the losses by heat. Which sorts were searched depends on what lies near those molecules, such as a proton of the face's, so a difference between members may be their packings' doing. A lower path, or another reaction altogether, may exist. Plane-wave PAW DFT on slabs in the DFT code. Learned potentials proposed the structures, r²SCAN+rVV10 converged them, and any other method is a single point on those. Energies have no zero-point terms. The fastest of the searched reactions is taken for each member, by transition-state theory at 250 °C and 10 Pa, so its sort can change along the series. No rate can exceed the gas's collisions with a site. A star marks what is bound to the surface, and an amorphous face is one small patch, whose sites may not be typical. A product can fall back until its by-product leaves, or until a further step uses it up, which is assumed to take a second. An H atom that splits off an arriving molecule on a metal is assumed not to return. This method's transition states missed our check against measurements: r²SCAN+rVV10 put 18 of 19, mostly of small molecules on silicon and metals, lower against the gas than experiments do, and was off by 0.38 eV on average (76% of their mean size, or 3.7 decades in a rate at 250 °C), and rev-vdW-DF2 by 0.30 eV (59%). A second check judged r²SCAN+rVV10's mean errors by pass marks that we fixed beforehand. Its measurements are mostly of small molecules, and its desorptions mostly of weakly bound ones, near 200 K. The 55 free-energy barriers to desorption from metals were 22% off, mostly too high, which passes, but is no better than guessing one value for all (rev-vdW-DF2 was 30% off, mostly too low, and misses). Without Au and Ag r²SCAN+rVV10's error is 32%, which would miss. The 31 on bare oxides and graphite were 18% off, which passes (rev-vdW-DF2 was 29% off, and misses). The 20 prefactors of desorption were 1.5 decades off, mostly too high, which only just passes, but is no better than guessing one value for all. The 16 free-energy barriers to a first reaction on metals were 26% off, mostly too low, which misses (rev-vdW-DF2 was 26% off, mostly too low, and misses). The 14 free-energy barriers to a layer's decomposition on metals were 51% off, mostly too high, which misses, and is no better than guessing one value for all (rev-vdW-DF2 was 50% off, and misses). The worst was four times too high, in a perfect layer that left its fragments no free site, and 3 more layers gave no value. The 10 chances that a precursor reacts at a collision were 4.2 decades off, too high in 8, which misses, and is no better than guessing one value for all (rev-vdW-DF2 was 4.0 decades off, too high in 8, and misses). About half of those references are our estimates from the dose that saturates a face, whereas the calculation is for its best site. The 12 chances that H₂ or CH₄ reacts at a collision with a metal were 1.6 decades off, too high in 12, which passes (rev-vdW-DF2 was 1.0 decades off, too high in 10, and passes). The 43 full layers' densities were 27% off, which misses. On metals the outcome was right for 42 of 43 molecules that react on heating, and 18 of 27 that leave whole, which misses. Another 5 of its slowest cases hadn't ended. No rate was checked for a precursor of Mo, Ru or Hf, on a native oxide, or for any precursor on a layer. These are calculated steps on ideal slabs, and no forecast of whether or where a film grows, even where the methods agree. A rule that we built on such steps called 22 of 50 published cases of selective deposition rightly (44%), where always saying “no selectivity” gets 25."], "members": [{"member": "bare W(110)", "note": "C₇H₅O* + H₂ → benzaldehyde + H*. In r²SCAN+rVV10 its products lie 2.51 eV above that top, which can matter more to its rate. Its cell is the wider one. The layer is crowded, in that its weakest molecule gains 0.3 eV less than a lone one in r²SCAN+rVV10. Any one molecule's loss can relieve that, so a fast loss may only thin the layer.", "r²SCAN+rVV10": 0.56, "rev-vdW-DF2": 0.66, "optB88-vdW": 0.76}]}, {"quantity": "the fastest reaction's barrier from the bound molecule, in eV", "methods_and_checks": ["Each member is the first loss from one small, full layer, of a molecule from its better-held half (or of the nearest pairs, for a disulfide). A molecule's going back as it came is left out of the losses by heat. Which sorts were searched depends on what lies near those molecules, such as a proton of the face's, so a difference between members may be their packings' doing. A lower path, or another reaction altogether, may exist. Plane-wave PAW DFT on slabs in the DFT code. Learned potentials proposed the structures, r²SCAN+rVV10 converged them, and any other method is a single point on those. Energies have no zero-point terms. The fastest of the searched reactions is taken for each member, by transition-state theory at 250 °C and 10 Pa, so its sort can change along the series. No rate can exceed the gas's collisions with a site. A star marks what is bound to the surface, and an amorphous face is one small patch, whose sites may not be typical. A product can fall back until its by-product leaves, or until a further step uses it up, which is assumed to take a second. An H atom that splits off an arriving molecule on a metal is assumed not to return. This method's transition states missed our check against measurements: r²SCAN+rVV10 put 18 of 19, mostly of small molecules on silicon and metals, lower against the gas than experiments do, and was off by 0.38 eV on average (76% of their mean size, or 3.7 decades in a rate at 250 °C), and rev-vdW-DF2 by 0.30 eV (59%). A second check judged r²SCAN+rVV10's mean errors by pass marks that we fixed beforehand. Its measurements are mostly of small molecules, and its desorptions mostly of weakly bound ones, near 200 K. The 55 free-energy barriers to desorption from metals were 22% off, mostly too high, which passes, but is no better than guessing one value for all (rev-vdW-DF2 was 30% off, mostly too low, and misses). Without Au and Ag r²SCAN+rVV10's error is 32%, which would miss. The 31 on bare oxides and graphite were 18% off, which passes (rev-vdW-DF2 was 29% off, and misses). The 20 prefactors of desorption were 1.5 decades off, mostly too high, which only just passes, but is no better than guessing one value for all. The 16 free-energy barriers to a first reaction on metals were 26% off, mostly too low, which misses (rev-vdW-DF2 was 26% off, mostly too low, and misses). The 14 free-energy barriers to a layer's decomposition on metals were 51% off, mostly too high, which misses, and is no better than guessing one value for all (rev-vdW-DF2 was 50% off, and misses). The worst was four times too high, in a perfect layer that left its fragments no free site, and 3 more layers gave no value. The 10 chances that a precursor reacts at a collision were 4.2 decades off, too high in 8, which misses, and is no better than guessing one value for all (rev-vdW-DF2 was 4.0 decades off, too high in 8, and misses). About half of those references are our estimates from the dose that saturates a face, whereas the calculation is for its best site. The 12 chances that H₂ or CH₄ reacts at a collision with a metal were 1.6 decades off, too high in 12, which passes (rev-vdW-DF2 was 1.0 decades off, too high in 10, and passes). The 43 full layers' densities were 27% off, which misses. On metals the outcome was right for 42 of 43 molecules that react on heating, and 18 of 27 that leave whole, which misses. Another 5 of its slowest cases hadn't ended. No rate was checked for a precursor of Mo, Ru or Hf, on a native oxide, or for any precursor on a layer. These are calculated steps on ideal slabs, and no forecast of whether or where a film grows, even where the methods agree. A rule that we built on such steps called 22 of 50 published cases of selective deposition rightly (44%), where always saying “no selectivity” gets 25."], "members": [{"member": "bare W(110)", "note": "C₇H₅O* + H₂ → benzaldehyde + H*. In r²SCAN+rVV10 its products lie 2.51 eV above that top, which can matter more to its rate. Its cell is the wider one. The layer is crowded, in that its weakest molecule gains 0.3 eV less than a lone one in r²SCAN+rVV10. Any one molecule's loss can relieve that, so a fast loss may only thin the layer.", "r²SCAN+rVV10": 0.68, "rev-vdW-DF2": 0.7, "optB88-vdW": 0.76}]}, {"quantity": "the fastest reaction's effective free-energy barrier G at 250 °C and 10 Pa, in eV, such that its rate for a site is (kT/h) exp(−G/kT)", "methods_and_checks": ["Each member is the first loss from one small, full layer, of a molecule from its better-held half (or of the nearest pairs, for a disulfide). A molecule's going back as it came is left out of the losses by heat. Which sorts were searched depends on what lies near those molecules, such as a proton of the face's, so a difference between members may be their packings' doing. A lower path, or another reaction altogether, may exist. Plane-wave PAW DFT on slabs in the DFT code. Learned potentials proposed the structures, r²SCAN+rVV10 converged them, and any other method is a single point on those. Energies have no zero-point terms. The fastest of the searched reactions is taken for each member, by transition-state theory at 250 °C and 10 Pa, so its sort can change along the series. No rate can exceed the gas's collisions with a site. A star marks what is bound to the surface, and an amorphous face is one small patch, whose sites may not be typical. A product can fall back until its by-product leaves, or until a further step uses it up, which is assumed to take a second. An H atom that splits off an arriving molecule on a metal is assumed not to return. This method's transition states missed our check against measurements: r²SCAN+rVV10 put 18 of 19, mostly of small molecules on silicon and metals, lower against the gas than experiments do, and was off by 0.38 eV on average (76% of their mean size, or 3.7 decades in a rate at 250 °C), and rev-vdW-DF2 by 0.30 eV (59%). A second check judged r²SCAN+rVV10's mean errors by pass marks that we fixed beforehand. Its measurements are mostly of small molecules, and its desorptions mostly of weakly bound ones, near 200 K. The 55 free-energy barriers to desorption from metals were 22% off, mostly too high, which passes, but is no better than guessing one value for all (rev-vdW-DF2 was 30% off, mostly too low, and misses). Without Au and Ag r²SCAN+rVV10's error is 32%, which would miss. The 31 on bare oxides and graphite were 18% off, which passes (rev-vdW-DF2 was 29% off, and misses). The 20 prefactors of desorption were 1.5 decades off, mostly too high, which only just passes, but is no better than guessing one value for all. The 16 free-energy barriers to a first reaction on metals were 26% off, mostly too low, which misses (rev-vdW-DF2 was 26% off, mostly too low, and misses). The 14 free-energy barriers to a layer's decomposition on metals were 51% off, mostly too high, which misses, and is no better than guessing one value for all (rev-vdW-DF2 was 50% off, and misses). The worst was four times too high, in a perfect layer that left its fragments no free site, and 3 more layers gave no value. The 10 chances that a precursor reacts at a collision were 4.2 decades off, too high in 8, which misses, and is no better than guessing one value for all (rev-vdW-DF2 was 4.0 decades off, too high in 8, and misses). About half of those references are our estimates from the dose that saturates a face, whereas the calculation is for its best site. The 12 chances that H₂ or CH₄ reacts at a collision with a metal were 1.6 decades off, too high in 12, which passes (rev-vdW-DF2 was 1.0 decades off, too high in 10, and passes). The 43 full layers' densities were 27% off, which misses. On metals the outcome was right for 42 of 43 molecules that react on heating, and 18 of 27 that leave whole, which misses. Another 5 of its slowest cases hadn't ended. No rate was checked for a precursor of Mo, Ru or Hf, on a native oxide, or for any precursor on a layer. These are calculated steps on ideal slabs, and no forecast of whether or where a film grows, even where the methods agree. A rule that we built on such steps called 22 of 50 published cases of selective deposition rightly (44%), where always saying “no selectivity” gets 25."], "members": [{"member": "bare W(110)", "note": "C₇H₅O* + H₂ → benzaldehyde + H*. In r²SCAN+rVV10 its products lie 2.51 eV above that top, which can matter more to its rate. In r²SCAN+rVV10 that rate is 10^-23.6 s⁻¹. Its cell is the wider one. The layer is crowded, in that its weakest molecule gains 0.3 eV less than a lone one in r²SCAN+rVV10. Any one molecule's loss can relieve that, so a fast loss may only thin the layer.", "r²SCAN+rVV10": 3.81, "rev-vdW-DF2": 3.42, "optB88-vdW": 3.27}]}]}